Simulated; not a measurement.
{"material": "amorphous Al₆₇B₃₃ oxynitride with 38% N", "nominal_atomic_percent": {"Al": 29.64, "B": 14.6, "N": 21.19, "O": 34.57}, "how_its_cells_were_made": "The learned potential PET-MAD-S 1.6 cooled 6 melts of about 100 atoms (starting temperature 3400 to 3900 K) at 93 to 110 K/ps, with its pressure corrected to DFT's, to 45% of their starting temperature, and then to 300 K in a few ps. VASP, in r²SCAN+rVV10 without spin, then relaxed each glass's atoms and volume at 0 K. Springs kept the hot anions from pairing. So fast a quench leaves more disorder than a real glass has, and the composition may really crystallise or unmix.", "caution": "Some of these results are doubtful; see the notes after them.", "cells": 6, "density": {"method": "The volume that VASP's r²SCAN+rVV10 gave after the learned potential's quench.", "known_error": "It was 4% from the measured density (root mean square) in 45 oxide glasses and dense films.", "g_per_cm3": 2.85}, "thermal_conductivity": {"method": "Calculated by the harmonic theory of Allen and Feldman, in r²SCAN+rVV10 without spin, by our plane-wave PAW DFT code. That relaxed each cell's atoms again at its volume, to 0.003 eV/Å, and found its force constants by perturbation theory, at 500 eV and Γ. They were interpolated to 4×4×4 wavevectors, with the long-ranged forces of the Born charges. A mode's diffusivity sums its couplings to the others by the heat flux, and we gave that sum's delta function a Gaussian's standard deviation of 1.7 to 1.8 meV, which is four spacings of the lower half of the modes. The modes have Bose–Einstein statistics, and the structure is frozen at every temperature. Anharmonicity, the long free paths of sound waves, any electrons' heat and a film's interfaces are left out.", "known_error": "It usually reads low, and it failed its check on films. For about 55 bulk oxide glasses at room temperature, it gave a median 0.8 of the measured value, and 0.65 to 1.1 for eight in ten. About a quarter of those were measured as diffusivities, which we multiplied by our own heat capacities. For 19 oxide and nitride films the median was 0.8 too, but that range was 0.5 to 1.6, and it predicted the changes between one laboratory's films no better than assuming none. In–Zn and In–Ga–Zn oxides read 0.45 to 0.75, and no oxide of Hf or Zr could be checked. Other temperatures are nearly unchecked, and the cold values can be much lower still, as Si₃N₄'s was at 100 K.", "numerical_tests": "In tests on three to fourteen oxide cells each, other k-points, a higher cutoff or HSE06 moved the value at 300 K by under 2%. Twice the atoms moved Al₂O₃'s by 2%, and SiO₂'s by −1 ± 8%. VASP's force constants, with our own sum, agreed within 3% in two cells.", "cautions": ["Some of these results are doubtful; see the notes after them."], "at_300_k_w_per_m_k": 1.26, "its_standard_error_over_the_cells": 0.03, "by_cell_at_300_k_w_per_m_k": {"1": 1.15, "2": 1.32, "3": 1.28, "4": 1.18, "5": 1.26, "6": 1.35}, "thermal_diffusivity_at_300_k_mm2_per_s": 0.549, "by_temperature_w_per_m_k": {"100 K": 0.492, "150 K": 0.771, "200 K": 0.984, "250 K": 1.14, "300 K": 1.26, "400 K": 1.41, "500 K": 1.5, "600 K": 1.56}, "notes_on_the_results": {"cautions": ["In cell 1, some interpolated modes away from Γ are imaginary, and are left out.", "In cells 1, 2, 3, 4 and 6, halving or doubling the Gaussian changes the value at 100 K by 10 to 14%."]}}, "minimum_thermal_conductivity": {"method": "Cahill and Pohl's formula, for comparison, with the speeds of sound from Voigt's averages of VASP's r²SCAN+rVV10 elastic constants. For those a learned potential proposed how the ions follow a strain.", "known_error": "For about 75 oxides and nitrides, the value at 300 K was a median 1.0 times the measured one, and 0.7 to 1.6 for eight in ten. Such cells' Young's moduli average about a fifth under the measured ones, so the speeds are probably a tenth low.", "longitudinal_and_transverse_speeds_km_per_s": [8.59, 4.79], "at_300_k_w_per_m_k": 1.5, "at_high_temperature_w_per_m_k": 2.1}, "thermodynamics": {"method": "Our harmonic sums over the same r²SCAN+rVV10 modes of our DFT code, at constant volume.", "known_error": "They weren't checked against measurements. They leave out anharmonicity, expansion, the glass transition and the configurational entropy.", "heat_capacity_j_per_g_k": {"100 K": 0.218, "150 K": 0.391, "200 K": 0.551, "250 K": 0.688, "300 K": 0.802, "400 K": 0.968, "500 K": 1.08, "600 K": 1.15}, "vibrational_entropy_at_300_k_j_per_k_and_mole_of_atoms": 11.6, "zero_point_energy_mev_per_atom": 107.0}, "vibrations": {"method": "Our sums over the same harmonic r²SCAN+rVV10 modes and Allen–Feldman diffusivities of our DFT code, with the cells pooled. A participation ratio is 1 where all atoms share a mode's energy equally.", "known_error": "They weren't checked against measurements. In four cells of various glasses, VASP's wavenumbers agreed within about 5 cm⁻¹ (root mean square). So small a cell describes the lowest band poorly, and overstates a localised mode's participation ratio.", "columns": ["per cent of the modes", "their mean diffusivity in mm²/s", "per cent of the conductivity at 300 K", "their mean participation ratio at Γ", "per cent of the infrared intensity at Γ, by the Born charges of every cell"], "by_wavenumber_per_cm": {"0 to 100": [1.8, 1.569, 8.7, 0.23, 0.2], "100 to 200": [9.2, 0.785, 21.6, 0.43, 1.0], "200 to 300": [12.7, 0.674, 23.7, 0.45, 2.6], "300 to 400": [12.4, 0.582, 18.0, 0.44, 4.9], "400 to 500": [10.6, 0.492, 11.3, 0.43, 7.7], "500 to 600": [10.9, 0.381, 7.6, 0.41, 10.4], "600 to 700": [10.7, 0.27, 4.3, 0.36, 12.5], "700 to 800": [10.1, 0.218, 2.6, 0.28, 14.1], "800 to 900": [6.5, 0.222, 1.3, 0.2, 9.1], "900 to 1000": [4.7, 0.125, 0.4, 0.13, 5.2], "1000 to 1100": [1.9, 0.085, 0.1, 0.08, 3.6], "1100 to 1200": [2.3, 0.12, 0.1, 0.09, 6.3], "1200 to 1300": [2.0, 0.104, 0.1, 0.07, 5.4], "1300 to 1400": [2.1, 0.131, 0.1, 0.06, 8.1], "1400 to 1500": [1.5, 0.145, 0.0, 0.05, 6.1], "1500 to 1600": [0.2, 0.059, 0.0, 0.03, 1.0], "1700 to 1800": [0.1, 0.042, 0.0, 0.02, 0.4], "1800 to 1900": [0.2, 0.033, 0.0, 0.02, 1.3]}}, "dielectric_response": {"method": "Perturbation theory in r²SCAN+rVV10 by our DFT code, on a shifted 2×2×2 mesh, with the ions' part from the harmonic modes at Γ. One soft mode can dominate that part in a cell, so these are medians over every cell.", "known_error": "These weren't themselves checked against measurements. In 356 oxide cells both constants were a median 2% above those of a method in VASP, whose static constant erred by about 25% against measured oxides. That one was 1.6 to 1.8 times too high for five of nine films with much La or Zr, and only 0.4 to 0.6 of the four highest measured constants, those of Nb₂O₅, SrTa₂O₆, LaLuO₃ and a bismuth borate.", "electronic_dielectric_constant": 3.19, "static_dielectric_constant": 8.19, "mean_born_charges_e": {"Al": 2.75, "B": 2.05, "N": -2.15, "O": -1.9}}, "notes_on_the_results": {"caution": ["In these cells, as last relaxed in r²SCAN+rVV10 by our DFT code, boron has only two neighbours within 2 Å at 5 of 87 sites. The learned potential's fast quench often leaves such atoms, which a real glass needn't have. In r²SCAN+rVV10, cells with them typically have a harmonic mode at 1,800 to 2,100 cm⁻¹, which cells without them lack."]}, "run_times": ["r²SCAN+rVV10 relaxation, perturbation theory with a field and Allen–Feldman sums in our DFT code, 6 runs (95 to 104 atoms): 256 to 357 s each on 16 vCPUs (AMD EPYC)."]}